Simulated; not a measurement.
{"formula": "LiTl2GaF6", "space_group": "Fm-3m", "property": "refractive index and optical absorption", "method": {"name": "r²SCAN by independent particles, moved to HSE06's gap, without excitons, local fields, phonons or spin–orbit coupling", "program": "dft", "known_error": "In our tests on 54 crystals with direct gaps over 1.2 eV, it missed the refractive index measured below the gap by 3% on average, while Abbe numbers were about a quarter too high, and absorption near the edge was often only half the measured."}, "notes": ["If p, d or f levels of Tl form a band edge, spin–orbit coupling mixes them, which can brighten a weak or forbidden transition, though not one that parity forbids.", "The onsets share the error of HSE06's gap. In our tests on ten halides of Tl or Pb, HSE06 without spin–orbit coupling missed the measured gap by 0.3 eV on average, either way.", "In our tests on five halides of Tl or Pb, HSE06's gap with the coupling was 0.4 to 1.0 eV narrower than the measured one.", "The remaining notes are on the crystal's structure and ground state.", "Without spin–orbit coupling, the gap in r²SCAN of a halide of Tl or Pb is typically about 10% too narrow.", "With spin–orbit coupling a gap in r²SCAN is usually too narrow, so it needn't be nearer the real one than the gap without."], "caution": "Some of these results are doubtful; see the notes after them.", "structure": {"cell": {"a": 8.207}, "sites": [["Li", "4a", 0, 0, 0], ["Tl", "8c", 0.25, 0.25, 0.25], ["Ga", "4b", 0.5, 0.5, 0.5], ["F", "24e", 0.2665, 0, 0]], "relaxed_in": "r²SCAN", "starting_structure": "a calculated one from the Materials Project"}, "values": {"refractive_index_at_long_wavelengths": 1.78, "electronic_permittivity": 3.15, "refractive_index_at_589_nm": 1.81, "abbe_number": 34, "onset_of_direct_absorption_at_1_per_μm_eV": 5.38, "onset_above_band_gap_eV": 0.03, "onset_of_direct_absorption_at_10_per_μm_eV": 5.48, "direct_absorption_at_589_nm_per_μm": 0, "efficiency_of_an_ideal_solar_cell_0.5_μm_thick_by_direct_absorption_percent": 0.0}, "ground_state": {"method": "r²SCAN", "program": "dft", "energy_above_hull_meV_per_atom": 10, "magnetic_order": "none"}, "notes_on_the_results": {"notes": ["Every transition is moved up by 0.63 eV, which makes the least direct gap 5.36 eV, as in HSE06. That is also its band gap.", "The transition across r²SCAN's least direct gap, at X, is forbidden or nearly so: its Kane energy 2|p|²/m is under 0.01 eV. The first transition at that point whose mean Kane energy is 1 eV or more lies 0.04 eV higher.", "Up to 12 eV, the mean ε₂, smoothed by 0.1 eV, has peaks of 3.8 at 6.8 eV, 3.2 at 8.1 eV and 7.4 at 9.2 eV.", "Spin–orbit coupling, which is left out, narrows the least direct gap by 0.20 eV, and may move the onsets by as much.", "The remaining notes are on the crystal's structure and ground state.", "The crystal lies 10 meV per atom above another structure of this formula, one from our own calculations in space group R-3m."]}, "run_times": {"this_property": ["HSE06 single point (10 atoms, 4×4×4 k-mesh): 8 s on 16 vCPUs (AMD EPYC).", "r²SCAN single point with independent-particle optics (10 atoms, 5×5×5 k-mesh, 73 bands, k·p interpolation between the k-points): 26 s on 4 vCPUs (Intel Xeon).", "r²SCAN single point with independent-particle optics (10 atoms, 5×5×5 k-mesh, 1 k-point for the optics, 20 empty bands): 9 s on 4 vCPUs (Intel Xeon).", "Together these used 4.5 vCPU-minutes."]}}